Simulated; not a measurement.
{"material": "amorphous Nb₀.₆Zr₀.₄O₂.₃ on 4H-SiC", "family": "amorphous insulators on GaN and silicon carbide", "design": {"channel": "4H-SiC", "host": "Nb", "guest": "Zr", "share": 0.4, "nitrogen": 0}, "what": "one periodic stack of amorphous Nb₀.₆Zr₀.₄O₂.₃ and 4H-SiC(0001), with two interfaces", "formula": "Nb18Zr12C120H24O81Si120", "method": "Quenched from the melt with the learned potential PET-MAD, and partly relaxed in r²SCAN with the channel's inner planes held. The barriers use this stack's line-up, HSE06 edges for the channel, and dielectric-dependent PBE0 edges for the vibrating glass. The channel is two mirrored halves, whose backs are capped with hydrogen and face each other across a gap.", "check_against_measurements": {"summary": "Barriers for holes were compared with 18 photoemission values from three groups, mostly of simple oxides on GaN. A change of insulator within one group's values was 0.63 eV off, against 1.03 eV for predicting no change, but among the metal oxides alone it was hardly better than predicting no change. Barriers for electrons failed the same check (1.6 eV off, no better than no change), and oxynitrides, the interface's own dipole and the other properties are unchecked.", "properties": {"barrier for holes": {"bar": "missed, with an error in a change of 0.63 eV, where 0.5 was allowed and predicting no change gives 1.03", "least_change_taken_as_resolved": "0.65 eV"}}, "failed": {"barrier for electrons": "an error in a change of 1.63 eV, against a bar of 0.50 and 1.60 for predicting no change"}}, "known_limit": "Against 12 measured cases on GaN and SiC, ten of this method's conduction edges were within about 0.8 eV, as often high as low. MgO's was about 3 eV too low, and that of an oxide of Al and Ti 1.5 eV too high. So a change in the barrier for electrons between insulators was no better than predicting none.", "caveats": ["By our own rule, a cell is partly crystallised if its cations' strongest Bragg peak is over half a perfect crystal's. Glassy ones have 0.15 to 0.4 of it, and some lie between.", "The hybrid's gaps of these glasses can miss those of real films by about 2 eV either way. Silica's is 9.9 eV against a measured 8.9 (Afanas'ev and Stesmans, 2000), and MgO's barriers on GaN are 2.3 eV for holes and 0.1 for electrons, against a measured 1.2 and 2.8 (Supardan and colleagues, 2019)."], "quench_ps": 13.8, "partly_crystallised": false, "strongest_bragg_peak_of_the_cations": 0.411, "barriers_ev": {"electrons": -0.145, "holes": 2.182}, "r2scan_gap_at_one_k_point_ev": 2.104, "largest_force_left_ev_angstrom": 0.076, "structure_from_learned_potential": {"lattice_angstrom": [[9.228, 5.328, 0.0], [-9.228, 5.328, 0.0], [0.0, 0.0, 45.99]], "sites_fractional": [["Si", 0.9988, 0.5042, 0.5964], ["Si", 0.1657, 0.8351, 0.595], ["Si", 0.9979, 0.004, 0.5969], ["Si", 0.1661, 0.3378, 0.5958], ["Si", 0.3331, 0.6718, 0.5963], ["Si", 0.3314, 0.1696, 0.5959], ["Si", 0.4998, 0.5049, 0.5947], ["Si", 0.6647, 0.8379, 0.5968], ["Si", 0.4992, 0.0053, 0.5961], ["Si", 0.6633, 0.3361, 0.5969], ["Si", 0.83, 0.6675, 0.5953], ["Si", 0.834, 0.1704, 0.5967], ["C", 0.166, 0.6686, 0.582], ["C", 0.3323, 0.0029, 0.5823], ["C", 0.1659, 0.1695, 0.5824], ["C", 0.333, 0.5042, 0.5825], ["C", 0.4991, 0.8386, 0.5825], ["C", 0.4985, 0.3363, 0.5822], ["C", 0.6664, 0.6714, 0.582], ["C", 0.8316, 0.0025, 0.5825], ["C", 0.6666, 0.1711, 0.5832], ["C", 0.8303, 0.5006, 0.5825], ["C", 0.9978, 0.8357, 0.5828], ["C", 0.9994, 0.3378, 0.5824], ["Si", 0.1666, 0.6666, 0.5412], ["Si", 0.3332, 0.0003, 0.5412], ["Si", 0.1664, 0.167, 0.5414], ["Si", 0.3331, 0.5006, 0.5413], ["Si", 0.5, 0.8346, 0.5414], ["Si", 0.4998, 0.3337, 0.5412], ["Si", 0.6668, 0.6678, 0.5411], ["Si", 0.8329, 0.0003, 0.5416], ["Si", 0.6669, 0.1675, 0.5416], ["Si", 0.8325, 0.4995, 0.5413], ["Si", 0.9993, 0.8338, 0.5414], ["Si", 0.9998, 0.3341, 0.5415], ["C", 0.1667, 0.5, 0.5276], ["C", 0.3333, 0.8333, 0.5276], ["C", 0.1667, 1.0, 0.5276], ["C", 0.3333, 0.3333, 0.5276], ["C", 0.5, 0.6667, 0.5276], ["C", 0.5, 0.1667, 0.5276], ["C", 0.6667, 0.5, 0.5276], ["C", 0.8333, 0.8333, 0.5276], ["C", 0.6667, 1.0, 0.5276], ["C", 0.8333, 0.3333, 0.5276], ["C", 0.0, 0.6667, 0.5276], ["C", 0.0, 0.1667, 0.5276], ["Si", 0.1667, 0.5, 0.4864], ["Si", 0.3333, 0.8333, 0.4864], ["Si", 0.1667, 1.0, 0.4864], ["Si", 0.3333, 0.3333, 0.4864], ["Si", 0.5, 0.6667, 0.4864], ["Si", 0.5, 0.1667, 0.4864], ["Si", 0.6667, 0.5, 0.4864], ["Si", 0.8333, 0.8333, 0.4864], ["Si", 0.6667, 1.0, 0.4864], ["Si", 0.8333, 0.3333, 0.4864], ["Si", 0.0, 0.6667, 0.4864], ["Si", 0.0, 0.1667, 0.4864], ["C", 0.1667, 0.6667, 0.4727], ["C", 0.3333, 0.0, 0.4727], ["C", 0.1667, 0.1667, 0.4727], ["C", 0.3333, 0.5, 0.4727], ["C", 0.5, 0.8333, 0.4727], ["C", 0.5, 0.3333, 0.4727], ["C", 0.6667, 0.6667, 0.4727], ["C", 0.8333, 0.0, 0.4727], ["C", 0.6667, 0.1667, 0.4727], ["C", 0.8333, 0.5, 0.4727], ["C", 0.0, 0.8333, 0.4727], ["C", 0.0, 0.3333, 0.4727], ["Si", 0.1667, 0.6667, 0.4316], ["Si", 0.3333, 0.0, 0.4316], ["Si", 0.1667, 0.1667, 0.4316], ["Si", 0.3333, 0.5, 0.4316], ["Si", 0.5, 0.8333, 0.4316], ["Si", 0.5, 0.3333, 0.4316], ["Si", 0.6667, 0.6667, 0.4316], ["Si", 0.8333, 0.0, 0.4316], ["Si", 0.6667, 0.1667, 0.4316], ["Si", 0.8333, 0.5, 0.4316], ["Si", 0.0, 0.8333, 0.4316], ["Si", 0.0, 0.3333, 0.4316], ["C", 1.0, 0.5, 0.4181], ["C", 0.1667, 0.8333, 0.4181], ["C", 0.0, 0.0, 0.4181], ["C", 0.1667, 0.3333, 0.4181], ["C", 0.3333, 0.6667, 0.4181], ["C", 0.3333, 0.1667, 0.4181], ["C", 0.5, 0.5, 0.4181], ["C", 0.6667, 0.8333, 0.4181], ["C", 0.5, 1.0, 0.4181], ["C", 0.6667, 0.3333, 0.4181], ["C", 0.8333, 0.6667, 0.4181], ["C", 0.8333, 0.1667, 0.4181], ["Si", 1.0, 0.5, 0.3769], ["Si", 0.1667, 0.8333, 0.3769], ["Si", 0.0, 0.0, 0.3769], ["Si", 0.1667, 0.3333, 0.3769], ["Si", 0.3333, 0.6667, 0.3769], ["Si", 0.3333, 0.1667, 0.3769], ["Si", 0.5, 0.5, 0.3769], ["Si", 0.6667, 0.8333, 0.3769], ["Si", 0.5, 1.0, 0.3769], ["Si", 0.6667, 0.3333, 0.3769], ["Si", 0.8333, 0.6667, 0.3769], ["Si", 0.8333, 0.1667, 0.3769], ["C", 0.1667, 0.6667, 0.3632], ["C", 0.3333, 0.0, 0.3632], ["C", 0.1667, 0.1667, 0.3632], ["C", 0.3333, 0.5, 0.3632], ["C", 0.5, 0.8333, 0.3632], ["C", 0.5, 0.3333, 0.3632], ["C", 0.6667, 0.6667, 0.3632], ["C", 0.8333, 0.0, 0.3632], ["C", 0.6667, 0.1667, 0.3632], ["C", 0.8333, 0.5, 0.3632], ["C", 0.0, 0.8333, 0.3632], ["C", 0.0, 0.3333, 0.3632], ["H", 0.1667, 0.6667, 0.3399], ["H", 0.3333, 0.0, 0.3399], ["H", 0.1667, 0.1667, 0.3399], ["H", 0.3333, 0.5, 0.3399], ["H", 0.5, 0.8333, 0.3399], ["H", 0.5, 0.3333, 0.3399], ["H", 0.6667, 0.6667, 0.3399], ["H", 0.8333, 0.0, 0.3399], ["H", 0.6667, 0.1667, 0.3399], ["H", 0.8333, 0.5, 0.3399], ["H", 0.0, 0.8333, 0.3399], ["H", 0.0, 0.3333, 0.3399], ["Si", 0.0029, 0.504, 0.0], ["Si", 0.1671, 0.8364, 0.0004], ["Si", 0.0051, 0.0042, 0.0001], ["Si", 0.1667, 0.337, 0.0004], ["Si", 0.3329, 0.6729, 0.0001], ["Si", 0.338, 0.1717, 0.0007], ["Si", 0.5033, 0.5073, 0.9991], ["Si", 0.6678, 0.8359, 0.0], ["Si", 0.5036, 0.0044, 0.0002], ["Si", 0.6688, 0.3377, 0.9993], ["Si", 0.8361, 0.6737, 0.0001], ["Si", 0.8357, 0.1745, 0.999], ["C", 0.1667, 0.6704, 0.0143], ["C", 0.3351, 0.0026, 0.0135], ["C", 0.1694, 0.1713, 0.0139], ["C", 0.3344, 0.5045, 0.0127], ["C", 0.5016, 0.8366, 0.0136], ["C", 0.5031, 0.3397, 0.0133], ["C", 0.6688, 0.6705, 0.014], ["C", 0.8363, 0.0055, 0.0121], ["C", 0.6694, 0.1711, 0.0139], ["C", 0.8358, 0.505, 0.0128], ["C", 0.0024, 0.8379, 0.0142], ["C", 0.0012, 0.337, 0.0139], ["Si", 0.1665, 0.6672, 0.0549], ["Si", 0.3336, 0.0003, 0.0546], ["Si", 0.167, 0.1674, 0.0548], ["Si", 0.3336, 0.5008, 0.0543], ["Si", 0.5002, 0.8338, 0.0546], ["Si", 0.5008, 0.3348, 0.0544], ["Si", 0.6669, 0.667, 0.0547], ["Si", 0.8338, 0.0011, 0.0541], ["Si", 0.6673, 0.1675, 0.0546], ["Si", 0.8337, 0.5008, 0.0543], ["Si", 0.0003, 0.834, 0.0549], ["Si", 0.9999, 0.3337, 0.0548], ["C", 0.1667, 0.5, 0.0683], ["C", 0.3333, 0.8333, 0.0683], ["C", 0.1667, 1.0, 0.0683], ["C", 0.3333, 0.3333, 0.0683], ["C", 0.5, 0.6667, 0.0683], ["C", 0.5, 0.1667, 0.0683], ["C", 0.6667, 0.5, 0.0683], ["C", 0.8333, 0.8333, 0.0683], ["C", 0.6667, 1.0, 0.0683], ["C", 0.8333, 0.3333, 0.0683], ["C", 0.0, 0.6667, 0.0683], ["C", 0.0, 0.1667, 0.0683], ["Si", 0.1667, 0.5, 0.1095], ["Si", 0.3333, 0.8333, 0.1095], ["Si", 0.1667, 1.0, 0.1095], ["Si", 0.3333, 0.3333, 0.1095], ["Si", 0.5, 0.6667, 0.1095], ["Si", 0.5, 0.1667, 0.1095], ["Si", 0.6667, 0.5, 0.1095], ["Si", 0.8333, 0.8333, 0.1095], ["Si", 0.6667, 1.0, 0.1095], ["Si", 0.8333, 0.3333, 0.1095], ["Si", 0.0, 0.6667, 0.1095], ["Si", 0.0, 0.1667, 0.1095], ["C", 0.1667, 0.6667, 0.1232], ["C", 0.3333, 0.0, 0.1232], ["C", 0.1667, 0.1667, 0.1232], ["C", 0.3333, 0.5, 0.1232], ["C", 0.5, 0.8333, 0.1232], ["C", 0.5, 0.3333, 0.1232], ["C", 0.6667, 0.6667, 0.1232], ["C", 0.8333, 0.0, 0.1232], ["C", 0.6667, 0.1667, 0.1232], ["C", 0.8333, 0.5, 0.1232], ["C", 0.0, 0.8333, 0.1232], ["C", 0.0, 0.3333, 0.1232], ["Si", 0.1667, 0.6667, 0.1643], ["Si", 0.3333, 0.0, 0.1643], ["Si", 0.1667, 0.1667, 0.1643], ["Si", 0.3333, 0.5, 0.1643], ["Si", 0.5, 0.8333, 0.1643], ["Si", 0.5, 0.3333, 0.1643], ["Si", 0.6667, 0.6667, 0.1643], ["Si", 0.8333, 0.0, 0.1643], ["Si", 0.6667, 0.1667, 0.1643], ["Si", 0.8333, 0.5, 0.1643], ["Si", 0.0, 0.8333, 0.1643], ["Si", 0.0, 0.3333, 0.1643], ["C", 1.0, 0.5, 0.1778], ["C", 0.1667, 0.8333, 0.1778], ["C", 0.0, 0.0, 0.1778], ["C", 0.1667, 0.3333, 0.1778], ["C", 0.3333, 0.6667, 0.1778], ["C", 0.3333, 0.1667, 0.1778], ["C", 0.5, 0.5, 0.1778], ["C", 0.6667, 0.8333, 0.1778], ["C", 0.5, 1.0, 0.1778], ["C", 0.6667, 0.3333, 0.1778], ["C", 0.8333, 0.6667, 0.1778], ["C", 0.8333, 0.1667, 0.1778], ["Si", 1.0, 0.5, 0.219], ["Si", 0.1667, 0.8333, 0.219], ["Si", 0.0, 0.0, 0.219], ["Si", 0.1667, 0.3333, 0.219], ["Si", 0.3333, 0.6667, 0.219], ["Si", 0.3333, 0.1667, 0.219], ["Si", 0.5, 0.5, 0.219], ["Si", 0.6667, 0.8333, 0.219], ["Si", 0.5, 1.0, 0.219], ["Si", 0.6667, 0.3333, 0.219], ["Si", 0.8333, 0.6667, 0.219], ["Si", 0.8333, 0.1667, 0.219], ["C", 0.1667, 0.6667, 0.2327], ["C", 0.3333, 0.0, 0.2327], ["C", 0.1667, 0.1667, 0.2327], ["C", 0.3333, 0.5, 0.2327], ["C", 0.5, 0.8333, 0.2327], ["C", 0.5, 0.3333, 0.2327], ["C", 0.6667, 0.6667, 0.2327], ["C", 0.8333, 0.0, 0.2327], ["C", 0.6667, 0.1667, 0.2327], ["C", 0.8333, 0.5, 0.2327], ["C", 0.0, 0.8333, 0.2327], ["C", 0.0, 0.3333, 0.2327], ["H", 0.1667, 0.6667, 0.256], ["H", 0.3333, 0.0, 0.256], ["H", 0.1667, 0.1667, 0.256], ["H", 0.3333, 0.5, 0.256], ["H", 0.5, 0.8333, 0.256], ["H", 0.5, 0.3333, 0.256], ["H", 0.6667, 0.6667, 0.256], ["H", 0.8333, 0.0, 0.256], ["H", 0.6667, 0.1667, 0.256], ["H", 0.8333, 0.5, 0.256], ["H", 0.0, 0.8333, 0.256], ["H", 0.0, 0.3333, 0.256], ["O", 0.8213, 0.6507, 0.6315], ["O", 0.8405, 0.1964, 0.9629], ["Nb", 0.9836, 0.2999, 0.731], ["O", 0.8231, 0.5337, 0.6814], ["Nb", 0.6529, 0.525, 0.6588], ["O", 0.8927, 0.0347, 0.8081], ["Zr", 0.8126, 0.4997, 0.827], ["O", 0.8132, 0.8064, 0.9171], ["O", 0.6165, 0.8334, 0.8041], ["Nb", 0.209, 0.7135, 0.9346], ["Nb", 0.5227, 0.3623, 0.8882], ["Zr", 0.0107, 0.1836, 0.6555], ["O", 0.7109, 0.3872, 0.864], ["O", 0.9292, 0.1233, 0.7465], ["O", 0.6624, 0.8243, 0.9647], ["O", 0.4413, 0.4287, 0.7928], ["O", 0.546, 0.214, 0.9047], ["Nb", 0.529, 0.3428, 0.7684], ["O", 0.8759, 0.4017, 0.7356], ["O", 0.1528, 0.2949, 0.8439], ["O", 0.1684, 0.2294, 0.791], ["O", 0.3973, 0.1757, 0.799], ["O", 0.7896, 0.8308, 0.7592], ["O", 0.3477, 0.8506, 0.9125], ["Zr", 0.9933, 0.9988, 0.7705], ["O", 0.1607, 0.3362, 0.6313], ["O", 0.1306, 0.6959, 0.688], ["O", 0.3827, 0.3573, 0.7406], ["O", 0.0001, 0.8356, 0.6762], ["O", 0.3206, 0.8473, 0.794], ["O", 0.773, 0.6741, 0.827], ["O", 0.1584, 0.8248, 0.6305], ["O", 0.3598, 0.5281, 0.683], ["O", 0.1877, 0.4073, 0.7279], ["Nb", 0.6207, 0.6814, 0.9346], ["O", 0.6955, 0.4085, 0.7918], ["O", 0.1048, 0.0128, 0.9118], ["Nb", 0.8401, 0.5451, 0.7231], ["O", 0.5166, 0.5206, 0.6306], ["O", 0.609, 0.1684, 0.6903], ["O", 0.0502, 0.2291, 0.9135], ["O", 0.155, 0.8271, 0.9644], ["O", 0.6221, 0.5275, 0.9091], ["O", 0.6451, 0.6622, 0.6797], ["Nb", 0.6119, 0.8212, 0.7647], ["O", 0.343, 0.6805, 0.6316], ["O", 0.8473, 0.1752, 0.6319], ["Zr", 0.2041, 0.1929, 0.9381], ["O", 0.1043, 0.9328, 0.7938], ["O", 0.0163, 0.5015, 0.9644], ["O", 0.6492, 0.8311, 0.632], ["O", 0.4961, 0.8674, 0.6908], ["O", 0.3378, 0.1767, 0.9654], ["O", 0.1749, 0.2035, 0.6863], ["O", 0.5063, 0.7187, 0.9124], ["O", 0.333, 0.2939, 0.9041], ["O", 0.5102, 0.5276, 0.9636], ["Nb", 0.4792, 0.156, 0.658], ["O", 0.853, 0.3218, 0.8299], ["O", 0.514, 0.014, 0.9649], ["Zr", 0.1415, 0.8893, 0.708], ["O", 0.9786, 0.7233, 0.7353], ["O", 0.3387, 0.0266, 0.6855], ["Nb", 0.4981, 0.0072, 0.7153], ["O", 0.943, 0.2477, 0.6925], ["Zr", 0.0648, 0.1224, 0.8746], ["Nb", 0.3076, 0.2548, 0.8253], ["O", 0.5874, 0.0611, 0.8533], ["Nb", 0.7472, 0.2114, 0.8689], ["Zr", 0.5087, 0.8746, 0.8819], ["O", 0.607, 0.9793, 0.7453], ["O", 0.3448, 0.1692, 0.6315], ["Nb", 0.0042, 0.3576, 0.9337], ["O", 0.0311, 0.6236, 0.8249], ["O", 0.3105, 0.8928, 0.7344], ["Nb", 0.0223, 0.6863, 0.6569], ["O", 0.0472, 0.3727, 0.7765], ["O", 0.448, 0.6502, 0.7558], ["O", 0.6685, 0.33, 0.9643], ["O", 0.6321, 0.8078, 0.8607], ["O", 0.3283, 0.7693, 0.8554], ["O", 0.0387, 0.717, 0.917], ["O", 0.4621, 0.3856, 0.8499], ["Zr", 0.4918, 0.7224, 0.6618], ["O", 0.484, 0.1663, 0.7485], ["O", 0.9981, 0.0188, 0.632], ["Zr", 0.992, 0.255, 0.8144], ["Zr", 0.2778, 0.4475, 0.7706], ["O", 0.4993, 0.028, 0.6322], ["Nb", 0.2332, 0.6999, 0.8209], ["Zr", 0.2885, 0.9942, 0.7725], ["O", 0.1488, 0.5293, 0.9161], ["Zr", 0.6452, 0.1679, 0.9376], ["O", 0.3194, 0.6866, 0.965], ["O", 0.4938, 0.3509, 0.6795], ["O", 0.999, 0.5256, 0.6317], ["O", 0.2667, 0.5557, 0.8081], ["O", 0.8916, 0.16, 0.8627], ["O", 0.6651, 0.4928, 0.7396], ["Nb", 0.3316, 0.3635, 0.7005], ["O", 0.6431, 0.3362, 0.6332], ["O", 0.9286, 0.9296, 0.8593], ["O", 0.6678, 0.05, 0.9037], ["O", 0.0246, 0.0056, 0.9643], ["Nb", 0.9808, 0.8353, 0.9346], ["O", 0.8452, 0.3197, 0.9109], ["O", 0.1539, 0.3268, 0.9643], ["Nb", 0.7709, 0.8441, 0.8337], ["O", 0.8432, 0.6952, 0.9647], ["O", 0.1518, 0.0234, 0.7407], ["O", 0.2292, 0.1073, 0.8516]]}, "structure_after_r2scan": {"lattice_angstrom": [[9.228, 5.328, 0.0], [-9.228, 5.328, 0.0], [0.0, 0.0, 45.99]], "sites_fractional": [["Si", 0.9982, 0.4998, 0.5957], ["Si", 0.1648, 0.831, 0.5947], ["Si", 0.9973, 0.9994, 0.5963], ["Si", 0.1654, 0.3334, 0.5957], ["Si", 0.332, 0.6671, 0.5959], ["Si", 0.3311, 0.1651, 0.596], ["Si", 0.4992, 0.5009, 0.5947], ["Si", 0.6642, 0.8334, 0.5966], ["Si", 0.4988, 0.0008, 0.5956], ["Si", 0.6628, 0.3316, 0.5967], ["Si", 0.8295, 0.6631, 0.5951], ["Si", 0.8339, 0.1665, 0.5964], ["C", 0.1656, 0.6653, 0.5818], ["C", 0.3316, 0.999, 0.5823], ["C", 0.1658, 0.1658, 0.5825], ["C", 0.3325, 0.5001, 0.5825], ["C", 0.4986, 0.8346, 0.5824], ["C", 0.4978, 0.3327, 0.5824], ["C", 0.6659, 0.6675, 0.582], ["C", 0.8308, 0.9986, 0.5824], ["C", 0.6663, 0.1673, 0.5831], ["C", 0.8296, 0.4968, 0.5823], ["C", 0.9971, 0.8317, 0.5827], ["C", 0.9992, 0.3341, 0.5823], ["Si", 0.1666, 0.6661, 0.5411], ["Si", 0.333, 0.9997, 0.5411], ["Si", 0.1666, 0.1664, 0.5414], ["Si", 0.3329, 0.4998, 0.5412], ["Si", 0.4998, 0.8338, 0.5413], ["Si", 0.4996, 0.3331, 0.5412], ["Si", 0.6669, 0.6672, 0.5411], ["Si", 0.8326, 0.9995, 0.5415], ["Si", 0.6669, 0.167, 0.5415], ["Si", 0.8323, 0.4988, 0.5412], ["Si", 0.9991, 0.833, 0.5413], ["Si", 0.9998, 0.3335, 0.5413], ["C", 0.1667, 0.5, 0.5276], ["C", 0.3333, 0.8333, 0.5276], ["C", 0.1667, 1.0, 0.5276], ["C", 0.3333, 0.3333, 0.5276], ["C", 0.5, 0.6667, 0.5276], ["C", 0.5, 0.1667, 0.5276], ["C", 0.6667, 0.5, 0.5276], ["C", 0.8333, 0.8333, 0.5276], ["C", 0.6667, 1.0, 0.5276], ["C", 0.8333, 0.3333, 0.5276], ["C", 0.0, 0.6667, 0.5276], ["C", 0.0, 0.1667, 0.5276], ["Si", 0.1667, 0.5, 0.4864], ["Si", 0.3333, 0.8333, 0.4864], ["Si", 0.1667, 1.0, 0.4864], ["Si", 0.3333, 0.3333, 0.4864], ["Si", 0.5, 0.6667, 0.4864], ["Si", 0.5, 0.1667, 0.4864], ["Si", 0.6667, 0.5, 0.4864], ["Si", 0.8333, 0.8333, 0.4864], ["Si", 0.6667, 1.0, 0.4864], ["Si", 0.8333, 0.3333, 0.4864], ["Si", 0.0, 0.6667, 0.4864], ["Si", 0.0, 0.1667, 0.4864], ["C", 0.1667, 0.6667, 0.4727], ["C", 0.3333, 0.0, 0.4727], ["C", 0.1667, 0.1667, 0.4727], ["C", 0.3333, 0.5, 0.4727], ["C", 0.5, 0.8333, 0.4727], ["C", 0.5, 0.3333, 0.4727], ["C", 0.6667, 0.6667, 0.4727], ["C", 0.8333, 0.0, 0.4727], ["C", 0.6667, 0.1667, 0.4727], ["C", 0.8333, 0.5, 0.4727], ["C", 0.0, 0.8333, 0.4727], ["C", 0.0, 0.3333, 0.4727], ["Si", 0.1667, 0.6667, 0.4316], ["Si", 0.3333, 0.0, 0.4316], ["Si", 0.1667, 0.1667, 0.4316], ["Si", 0.3333, 0.5, 0.4316], ["Si", 0.5, 0.8333, 0.4316], ["Si", 0.5, 0.3333, 0.4316], ["Si", 0.6667, 0.6667, 0.4316], ["Si", 0.8333, 0.0, 0.4316], ["Si", 0.6667, 0.1667, 0.4316], ["Si", 0.8333, 0.5, 0.4316], ["Si", 0.0, 0.8333, 0.4316], ["Si", 0.0, 0.3333, 0.4316], ["C", 1.0, 0.5, 0.4181], ["C", 0.1667, 0.8333, 0.4181], ["C", 0.0, 0.0, 0.4181], ["C", 0.1667, 0.3333, 0.4181], ["C", 0.3333, 0.6667, 0.4181], ["C", 0.3333, 0.1667, 0.4181], ["C", 0.5, 0.5, 0.4181], ["C", 0.6667, 0.8333, 0.4181], ["C", 0.5, 1.0, 0.4181], ["C", 0.6667, 0.3333, 0.4181], ["C", 0.8333, 0.6667, 0.4181], ["C", 0.8333, 0.1667, 0.4181], ["Si", 1.0, 0.5, 0.3769], ["Si", 0.1667, 0.8333, 0.3769], ["Si", 0.0, 0.0, 0.3769], ["Si", 0.1667, 0.3333, 0.3769], ["Si", 0.3333, 0.6667, 0.3769], ["Si", 0.3333, 0.1667, 0.3769], ["Si", 0.5, 0.5, 0.3769], ["Si", 0.6667, 0.8333, 0.3769], ["Si", 0.5, 1.0, 0.3769], ["Si", 0.6667, 0.3333, 0.3769], ["Si", 0.8333, 0.6667, 0.3769], ["Si", 0.8333, 0.1667, 0.3769], ["C", 0.1667, 0.6667, 0.3632], ["C", 0.3333, 0.0, 0.3632], ["C", 0.1667, 0.1667, 0.3632], ["C", 0.3333, 0.5, 0.3632], ["C", 0.5, 0.8333, 0.3632], ["C", 0.5, 0.3333, 0.3632], ["C", 0.6667, 0.6667, 0.3632], ["C", 0.8333, 0.0, 0.3632], ["C", 0.6667, 0.1667, 0.3632], ["C", 0.8333, 0.5, 0.3632], ["C", 0.0, 0.8333, 0.3632], ["C", 0.0, 0.3333, 0.3632], ["H", 0.1667, 0.6667, 0.3399], ["H", 0.3333, 0.0, 0.3399], ["H", 0.1667, 0.1667, 0.3399], ["H", 0.3333, 0.5, 0.3399], ["H", 0.5, 0.8333, 0.3399], ["H", 0.5, 0.3333, 0.3399], ["H", 0.6667, 0.6667, 0.3399], ["H", 0.8333, 0.0, 0.3399], ["H", 0.6667, 0.1667, 0.3399], ["H", 0.8333, 0.5, 0.3399], ["H", 0.0, 0.8333, 0.3399], ["H", 0.0, 0.3333, 0.3399], ["Si", 0.0023, 0.4993, 0.9998], ["Si", 0.1658, 0.8314, 0.0004], ["Si", 0.0041, 0.9992, 0.0001], ["Si", 0.1659, 0.3322, 0.0005], ["Si", 0.3324, 0.6684, 0.0004], ["Si", 0.3376, 0.1677, 0.0009], ["Si", 0.5025, 0.5021, 0.9996], ["Si", 0.6668, 0.8311, 0.9999], ["Si", 0.502, 0.9992, 0.0004], ["Si", 0.6677, 0.3326, 0.9991], ["Si", 0.8342, 0.668, 0.0005], ["Si", 0.8351, 0.1694, 0.9996], ["C", 0.166, 0.6662, 0.0141], ["C", 0.3339, 0.9985, 0.0134], ["C", 0.1687, 0.1671, 0.0138], ["C", 0.3336, 0.5003, 0.0127], ["C", 0.5012, 0.8325, 0.0137], ["C", 0.5028, 0.3356, 0.0133], ["C", 0.6678, 0.6665, 0.0141], ["C", 0.8354, 0.0009, 0.012], ["C", 0.6684, 0.1668, 0.0138], ["C", 0.835, 0.5003, 0.0126], ["C", 0.0011, 0.8332, 0.0142], ["C", 0.0008, 0.3331, 0.0139], ["Si", 0.1662, 0.6665, 0.0549], ["Si", 0.3333, 0.9994, 0.0546], ["Si", 0.1668, 0.1667, 0.0548], ["Si", 0.3333, 0.5, 0.0544], ["Si", 0.5002, 0.8331, 0.0547], ["Si", 0.5009, 0.334, 0.0545], ["Si", 0.6666, 0.6663, 0.0548], ["Si", 0.8336, 0.0002, 0.0542], ["Si", 0.6671, 0.1667, 0.0546], ["Si", 0.8335, 0.4999, 0.0542], ["Si", 0.0002, 0.8332, 0.0549], ["Si", 0.9998, 0.3332, 0.0548], ["C", 0.1667, 0.5, 0.0683], ["C", 0.3333, 0.8333, 0.0683], ["C", 0.1667, 1.0, 0.0683], ["C", 0.3333, 0.3333, 0.0683], ["C", 0.5, 0.6667, 0.0683], ["C", 0.5, 0.1667, 0.0683], ["C", 0.6667, 0.5, 0.0683], ["C", 0.8333, 0.8333, 0.0683], ["C", 0.6667, 1.0, 0.0683], ["C", 0.8333, 0.3333, 0.0683], ["C", 0.0, 0.6667, 0.0683], ["C", 0.0, 0.1667, 0.0683], ["Si", 0.1667, 0.5, 0.1095], ["Si", 0.3333, 0.8333, 0.1095], ["Si", 0.1667, 1.0, 0.1095], ["Si", 0.3333, 0.3333, 0.1095], ["Si", 0.5, 0.6667, 0.1095], ["Si", 0.5, 0.1667, 0.1095], ["Si", 0.6667, 0.5, 0.1095], ["Si", 0.8333, 0.8333, 0.1095], ["Si", 0.6667, 1.0, 0.1095], ["Si", 0.8333, 0.3333, 0.1095], ["Si", 0.0, 0.6667, 0.1095], ["Si", 0.0, 0.1667, 0.1095], ["C", 0.1667, 0.6667, 0.1232], ["C", 0.3333, 0.0, 0.1232], ["C", 0.1667, 0.1667, 0.1232], ["C", 0.3333, 0.5, 0.1232], ["C", 0.5, 0.8333, 0.1232], ["C", 0.5, 0.3333, 0.1232], ["C", 0.6667, 0.6667, 0.1232], ["C", 0.8333, 0.0, 0.1232], ["C", 0.6667, 0.1667, 0.1232], ["C", 0.8333, 0.5, 0.1232], ["C", 0.0, 0.8333, 0.1232], ["C", 0.0, 0.3333, 0.1232], ["Si", 0.1667, 0.6667, 0.1643], ["Si", 0.3333, 0.0, 0.1643], ["Si", 0.1667, 0.1667, 0.1643], ["Si", 0.3333, 0.5, 0.1643], ["Si", 0.5, 0.8333, 0.1643], ["Si", 0.5, 0.3333, 0.1643], ["Si", 0.6667, 0.6667, 0.1643], ["Si", 0.8333, 0.0, 0.1643], ["Si", 0.6667, 0.1667, 0.1643], ["Si", 0.8333, 0.5, 0.1643], ["Si", 0.0, 0.8333, 0.1643], ["Si", 0.0, 0.3333, 0.1643], ["C", 1.0, 0.5, 0.1778], ["C", 0.1667, 0.8333, 0.1778], ["C", 0.0, 0.0, 0.1778], ["C", 0.1667, 0.3333, 0.1778], ["C", 0.3333, 0.6667, 0.1778], ["C", 0.3333, 0.1667, 0.1778], ["C", 0.5, 0.5, 0.1778], ["C", 0.6667, 0.8333, 0.1778], ["C", 0.5, 1.0, 0.1778], ["C", 0.6667, 0.3333, 0.1778], ["C", 0.8333, 0.6667, 0.1778], ["C", 0.8333, 0.1667, 0.1778], ["Si", 1.0, 0.5, 0.219], ["Si", 0.1667, 0.8333, 0.219], ["Si", 0.0, 0.0, 0.219], ["Si", 0.1667, 0.3333, 0.219], ["Si", 0.3333, 0.6667, 0.219], ["Si", 0.3333, 0.1667, 0.219], ["Si", 0.5, 0.5, 0.219], ["Si", 0.6667, 0.8333, 0.219], ["Si", 0.5, 1.0, 0.219], ["Si", 0.6667, 0.3333, 0.219], ["Si", 0.8333, 0.6667, 0.219], ["Si", 0.8333, 0.1667, 0.219], ["C", 0.1667, 0.6667, 0.2327], ["C", 0.3333, 0.0, 0.2327], ["C", 0.1667, 0.1667, 0.2327], ["C", 0.3333, 0.5, 0.2327], ["C", 0.5, 0.8333, 0.2327], ["C", 0.5, 0.3333, 0.2327], ["C", 0.6667, 0.6667, 0.2327], ["C", 0.8333, 0.0, 0.2327], ["C", 0.6667, 0.1667, 0.2327], ["C", 0.8333, 0.5, 0.2327], ["C", 0.0, 0.8333, 0.2327], ["C", 0.0, 0.3333, 0.2327], ["H", 0.1667, 0.6667, 0.256], ["H", 0.3333, 0.0, 0.256], ["H", 0.1667, 0.1667, 0.256], ["H", 0.3333, 0.5, 0.256], ["H", 0.5, 0.8333, 0.256], ["H", 0.5, 0.3333, 0.256], ["H", 0.6667, 0.6667, 0.256], ["H", 0.8333, 0.0, 0.256], ["H", 0.6667, 0.1667, 0.256], ["H", 0.8333, 0.5, 0.256], ["H", 0.0, 0.8333, 0.256], ["H", 0.0, 0.3333, 0.256], ["O", 0.8204, 0.6433, 0.6314], ["O", 0.8406, 0.1883, 0.9632], ["Nb", 0.9803, 0.2689, 0.732], ["O", 0.8224, 0.5203, 0.6812], ["Nb", 0.6544, 0.5141, 0.6584], ["O", 0.8897, 0.0085, 0.8081], ["Zr", 0.8102, 0.4728, 0.8276], ["O", 0.8134, 0.7935, 0.9169], ["O", 0.6139, 0.8088, 0.8048], ["Nb", 0.2038, 0.6964, 0.9351], ["Nb", 0.5187, 0.3429, 0.8889], ["Zr", 0.0088, 0.1721, 0.6548], ["O", 0.7085, 0.3614, 0.8644], ["O", 0.9243, 0.0889, 0.746], ["O", 0.6622, 0.8166, 0.9645], ["O", 0.4374, 0.3956, 0.7931], ["O", 0.54, 0.1954, 0.9056], ["Nb", 0.5279, 0.3143, 0.7683], ["O", 0.8807, 0.3808, 0.7348], ["O", 0.1517, 0.2633, 0.8441], ["O", 0.1653, 0.1979, 0.7916], ["O", 0.3929, 0.143, 0.7989], ["O", 0.7847, 0.7998, 0.7603], ["O", 0.3414, 0.8317, 0.9122], ["Zr", 0.9903, 0.968, 0.771], ["O", 0.159, 0.3278, 0.6312], ["O", 0.1336, 0.6849, 0.6866], ["O", 0.3853, 0.3309, 0.7405], ["O", 0.9983, 0.8226, 0.6769], ["O", 0.314, 0.8097, 0.7936], ["O", 0.7678, 0.6464, 0.8279], ["O", 0.1559, 0.8187, 0.6302], ["O", 0.3581, 0.509, 0.6831], ["O", 0.1853, 0.3759, 0.7285], ["Nb", 0.6234, 0.6693, 0.9355], ["O", 0.6934, 0.3795, 0.7922], ["O", 0.1062, 0.9976, 0.9126], ["Nb", 0.8413, 0.5223, 0.7229], ["O", 0.5155, 0.5146, 0.6308], ["O", 0.6077, 0.1492, 0.6902], ["O", 0.0477, 0.2131, 0.9138], ["O", 0.1514, 0.8173, 0.9643], ["O", 0.6174, 0.5105, 0.9093], ["O", 0.6452, 0.6485, 0.68], ["Nb", 0.6085, 0.7935, 0.7655], ["O", 0.34, 0.6708, 0.6313], ["O", 0.8483, 0.1694, 0.6316], ["Zr", 0.2019, 0.1808, 0.9388], ["O", 0.1014, 0.9002, 0.7939], ["O", 0.016, 0.4935, 0.964], ["O", 0.6478, 0.8224, 0.6319], ["O", 0.4932, 0.848, 0.6898], ["O", 0.3388, 0.1714, 0.9655], ["O", 0.1793, 0.1882, 0.685], ["O", 0.5041, 0.7002, 0.9132], ["O", 0.3274, 0.2753, 0.9034], ["O", 0.5099, 0.5176, 0.9639], ["Nb", 0.4793, 0.1448, 0.6579], ["O", 0.8509, 0.2953, 0.8304], ["O", 0.5103, 0.0032, 0.9651], ["Zr", 0.1433, 0.8734, 0.7074], ["O", 0.9796, 0.7005, 0.7348], ["O", 0.339, 0.0129, 0.6854], ["Nb", 0.4979, 0.9859, 0.7149], ["O", 0.9418, 0.2228, 0.6933], ["Zr", 0.0636, 0.0976, 0.8755], ["Nb", 0.305, 0.2216, 0.8257], ["O", 0.5848, 0.0382, 0.8537], ["Nb", 0.7454, 0.1877, 0.8695], ["Zr", 0.5056, 0.8535, 0.883], ["O", 0.6021, 0.9484, 0.7449], ["O", 0.3456, 0.1606, 0.6317], ["Nb", 0.0029, 0.3423, 0.9342], ["O", 0.03, 0.594, 0.8255], ["O", 0.3091, 0.8685, 0.7336], ["Nb", 0.022, 0.6765, 0.6561], ["O", 0.0415, 0.3376, 0.7765], ["O", 0.446, 0.62, 0.7571], ["O", 0.6673, 0.3209, 0.9639], ["O", 0.6335, 0.7884, 0.862], ["O", 0.3309, 0.7385, 0.8554], ["O", 0.0338, 0.7009, 0.9174], ["O", 0.4617, 0.3556, 0.8496], ["Zr", 0.489, 0.7038, 0.6604], ["O", 0.4864, 0.1383, 0.749], ["O", 0.9971, 0.0094, 0.6315], ["Zr", 0.9896, 0.227, 0.8152], ["Zr", 0.2764, 0.4152, 0.7709], ["O", 0.4996, 0.0196, 0.6319], ["Nb", 0.2305, 0.6665, 0.8215], ["Zr", 0.2858, 0.9613, 0.7727], ["O", 0.1477, 0.5142, 0.9163], ["Zr", 0.6444, 0.1557, 0.9386], ["O", 0.3191, 0.6781, 0.9651], ["O", 0.4976, 0.3381, 0.6794], ["O", 0.9977, 0.5173, 0.6311], ["O", 0.2571, 0.518, 0.8085], ["O", 0.8903, 0.1353, 0.8633], ["O", 0.6663, 0.466, 0.7401], ["Nb", 0.3326, 0.3452, 0.7003], ["O", 0.6433, 0.3282, 0.6331], ["O", 0.9299, 0.9071, 0.8589], ["O", 0.6635, 0.0327, 0.9044], ["O", 0.0242, 0.997, 0.9643], ["Nb", 0.9798, 0.8214, 0.9353], ["O", 0.8442, 0.3017, 0.9108], ["O", 0.1518, 0.318, 0.9642], ["Nb", 0.7673, 0.8176, 0.8345], ["O", 0.838, 0.6848, 0.9648], ["O", 0.1527, 0.0006, 0.7416], ["O", 0.2288, 0.0779, 0.8526]]}, "definitions": "The barrier for holes is the channel's valence edge less the insulator's, and that for electrons is the insulator's conduction edge less the channel's. By our own rule, the glass's valence edge passes over one filled level for every 20 anions, which in oxides usually puts it 0.2 to 0.7 eV under the highest, and with nitrogen can put it further. Its conduction edge passes over up to as many empty levels that are spread over fewer than ten atoms.", "run_times": ["r²SCAN and HSE06 on the channel's crystal (8 atoms): 8 s on 16 vCPUs (Intel Xeon).", "melt, quench and vibrations of the glass with PET-MAD, 6 runs (99 atoms): 1,714 to 1,851 s each on 4 vCPUs (AMD EPYC).", "r²SCAN relaxation of the glass in the DFT code, 6 runs (99 atoms): 218 to 491 s each on 16 vCPUs (Intel Xeon).", "levels of the glass in the DFT code, once with HSE06 and twice with dielectric-dependent PBE0, 6 runs (99 atoms): 232 to 501 s each on 16 vCPUs (AMD EPYC, Intel Xeon).", "melt and quench of the insulator on the channel with PET-MAD, 10 runs (279 atoms): 775 to 1,324 s each on 16 vCPUs (AMD EPYC, Intel Xeon).", "r²SCAN relaxation of the stack in the DFT code, 10 runs (375 atoms): 200 to 402 s each on 16 vCPUs (AMD EPYC, Intel Xeon)."]}